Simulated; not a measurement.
{"formula": "Tl2SnTe5", "space_group": "I4/mcm", "property": "band gap", "method": {"name": "HSE06, without phonons or spin–orbit coupling, but for the values that name the coupling", "program": "dft", "known_error": "In our tests on 27 semiconductors to which it gave under 1 eV, HSE06 missed the measured gap by 0.2 eV on average."}, "notes": ["HSE06's band edges were sought on its k-mesh, at points where the ground state's bands lie at or near their edges, and where its own levels pointed to a narrower gap. So a place that symmetry doesn't fix is usually taken from those bands, and is only rough.", "The change that spin–orbit coupling makes to the gap is from HSE06 made self-consistent with it.", "In our tests on 16 gaps under 4 eV, HSE06 with the coupling was 0.2 eV narrower than measured on average, and it can be 1 eV narrower in an ionic crystal.", "Coordinates of k are in the reciprocal axes of the conventional cell."], "caution": "Some of these results are doubtful; see the notes after them.", "values": {"band_gap_eV": 0.29, "gap_type": "indirect, but nearly direct", "valence_top_at": "zone-boundary point k = (0.5, 0.5, 0)", "conduction_bottom_at": "near k = (0.5, 0.5, 0.1)", "least_direct_gap_eV": 0.31, "least_direct_gap_at": "near k = (0.5, 0.5, 0.1)", "band_gap_with_spin_orbit_eV": 0.2, "least_direct_gap_with_spin_orbit_eV": 0.23}, "measured": ["Measured on Tl2SnTe5 (phase not stated): band gap 0.25 eV (Seebeck curve shape)."], "structure": {"cell": {"a": 8.376, "c": 15.229}, "sites": [["Tl", "4a", 0, 0, 0.25], ["Tl", "4c", 0, 0, 0], ["Sn", "4b", 0, 0.5, 0.25], ["Te", "4d", 0, 0.5, 0], ["Te", "16l", 0.185, 0.685, 0.1354]], "relaxed_in": "r²SCAN+rVV10", "starting_structure": "a calculated one from the Materials Project"}, "ground_state": {"method": "r²SCAN+rVV10", "program": "dft", "energy_above_hull_meV_per_atom": 0, "band_gap_eV": 0.0, "band_gap_with_spin_orbit_eV": 0.0, "magnetic_order": "none"}, "notes_on_the_results": {"notes": ["At their nearest, the two edges' k-points lie 0.04 Å⁻¹ apart.", "In so narrow a gap the coupling may have inverted the bands, which this calculation doesn't check.", "The remaining notes are on the crystal's structure and ground state.", "The ground state's bands, in r²SCAN+rVV10, touch or overlap only slightly, and that functional can close a real gap."]}, "run_times": {"this_property": ["HSE06 single point with band energies, 10 runs (16 atoms): from 16 s (2×2×2 k-mesh, bands at 3 k-points) to 56 s (32 k-points, bands at 6 k-points) on 16 vCPUs, summing to 5.5 min.", "HSE06+SOC single point with band energies, 3 runs (16 atoms, 3×3×3 k-mesh): from 7.1 min (bands at 2 k-points) to 12 min (bands at 6 k-points) on 8 vCPUs, summing to 31 min.", "Together these used 5.6 vCPU-hours."]}}